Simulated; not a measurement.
{"material": "amorphous Fe₅₅P₂₄Co₂₁", "nominal_atomic_percent": {"Co": 21.0, "Fe": 55.0, "P": 24.0}, "how_its_cells_were_made": "The learned potential PET-OMat-S 1.0 cooled 4 melts of about 100 atoms (starting temperature 1500 to 1800 K) at 16 to 20 K/ps, with its pressure corrected to DFT's, to 45% of their starting temperature, and then to 300 K in a few ps. VASP, in r²SCAN at one k-point, with collinear spin from a ferromagnetic start, then relaxed each glass's atoms and volume at 0 K. So fast a quench leaves more disorder than a real glass has, and the composition may really crystallise or unmix.", "cell": "Number 2 of 4. One cell's values scatter about the glass's.", "atoms_in_the_cell": {"Co": 21, "Fe": 56, "P": 25}, "structure": {"method": "A learned potential's quench, relaxed in r²SCAN by VASP.", "cubic_cell_side_angstrom": 10.534, "positions_angstrom": {"Co": [[10.37, 0.99, 4.61], [0.47, 8.6, 1.22], [2.09, 0.12, 4.0], [1.17, 4.23, 1.2], [8.6, 1.49, 2.68], [3.8, 4.55, 0.56], [6.93, 2.77, 4.48], [3.08, 3.91, 2.69], [0.51, 7.52, 9.36], [10.52, 9.49, 7.94], [8.0, 3.85, 6.66], [3.13, 4.53, 5.17], [7.4, 9.14, 9.87], [8.96, 8.28, 6.27], [2.08, 5.8, 9.88], [0.82, 3.65, 9.19], [3.84, 8.45, 3.55], [5.59, 6.73, 4.74], [9.57, 5.29, 2.09], [4.51, 0.25, 2.98], [7.42, 6.42, 2.78]], "Fe": [[8.82, 0.14, 6.48], [4.45, 0.58, 7.5], [2.46, 9.81, 1.81], [6.04, 4.27, 0.13], [8.92, 7.31, 0.56], [5.26, 4.43, 3.28], [1.18, 5.44, 3.43], [6.12, 0.1, 5.32], [4.99, 8.91, 9.13], [6.29, 8.92, 3.43], [10.08, 5.51, 7.33], [6.04, 0.59, 9.57], [6.51, 0.07, 1.35], [4.51, 2.27, 4.73], [2.63, 8.4, 10.36], [3.15, 7.54, 8.11], [8.7, 7.53, 8.49], [0.55, 1.29, 2.05], [10.0, 5.44, 9.96], [8.78, 9.58, 1.75], [10.04, 1.43, 8.55], [4.68, 8.57, 6.28], [1.2, 10.42, 10.16], [0.37, 9.16, 5.29], [7.57, 2.63, 9.12], [2.02, 5.5, 7.41], [2.63, 7.29, 5.43], [0.07, 6.64, 5.32], [4.71, 8.8, 1.17], [9.54, 7.52, 3.3], [9.21, 3.27, 0.45], [2.74, 6.83, 1.63], [9.41, 4.54, 4.56], [4.64, 5.32, 8.69], [4.94, 2.39, 1.62], [6.73, 9.59, 7.46], [2.58, 2.34, 0.44], [7.79, 5.29, 8.9], [1.32, 2.87, 4.01], [6.4, 6.94, 10.19], [6.19, 7.15, 7.68], [7.48, 3.78, 2.31], [3.93, 3.2, 7.11], [8.84, 0.79, 0.12], [5.16, 6.59, 2.06], [10.46, 2.84, 6.5], [8.46, 9.93, 4.2], [3.95, 0.37, 0.15], [2.42, 1.71, 5.88], [4.75, 2.56, 9.41], [2.24, 1.61, 8.49], [1.5, 7.96, 3.42], [5.61, 4.39, 5.95], [2.33, 9.67, 6.63], [6.42, 1.82, 6.96], [8.01, 6.2, 6.15]], "P": [[7.86, 5.41, 0.75], [4.22, 6.07, 6.58], [3.5, 6.09, 3.6], [0.6, 0.65, 6.72], [0.44, 1.95, 10.45], [2.85, 1.68, 2.56], [6.94, 8.36, 5.48], [9.69, 9.23, 10.0], [7.06, 2.17, 0.69], [3.9, 10.38, 5.16], [0.93, 7.72, 7.14], [0.6, 6.48, 1.19], [1.0, 4.51, 5.6], [0.1, 9.85, 3.09], [6.57, 0.95, 3.37], [7.16, 4.99, 4.43], [2.93, 3.86, 9.12], [10.01, 3.26, 2.7], [9.35, 3.62, 8.38], [2.91, 9.88, 8.74], [8.01, 0.58, 8.48], [6.17, 3.87, 8.04], [4.19, 6.74, 10.35], [6.96, 8.22, 1.42], [8.67, 2.08, 5.41]]}}, "density": {"method": "The volume that VASP's r²SCAN gave after the learned potential's quench.", "known_error": "Against 31 measured amorphous metals it was 3% high on average, and its root-mean-square error in a change was 9%.", "g_per_cm3": 7.3}}